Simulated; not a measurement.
{"formula": "Cs2MgSnS4", "space_group": "I-4", "property": "Bader charges", "method": {"name": "r²SCAN+rVV10, with Bader's analysis of the density", "program": "our DFT code", "known_error": "In our tests on over 100 crystals, our DFT code's and VASP's mean charges of an element differed by 0.01 e in the median, and by about 0.3 e at most, in perchlorates, where our DFT code's match a calculation with all the electrons."}, "notes": ["A Bader charge is not an oxidation state: in a salt it's usually smaller, and in an alloy it also counts how the atoms share the space.", "Our own script averages the atoms' charges, and gives any maximum of the density on a bond between two like atoms of a non-metal or metalloid to those atoms.", "The values leave out spin–orbit coupling.", "The remaining notes are on the crystal's structure and ground state.", "The gap in r²SCAN+rVV10 is typically 20 to 30% too narrow, by our tests."], "structure": {"cell": {"a": 7.541, "c": 8.73}, "sites": [["Cs", "2a", 0, 0, 0], ["Cs", "2c", 0, 0.5, 0.25], ["Mg", "2b", 0, 0, 0.5], ["Sn", "2d", 0, 0.5, 0.75], ["S", "8g", 0.1397, 0.2614, 0.613]], "relaxed_in": "r²SCAN+rVV10", "starting_structure": "a calculated one from the Alexandria database"}, "values": {"mean_charges_e": {"Cs": 0.81, "Mg": 1.67, "Sn": 1.59, "S": -1.22}, "mean_basin_volumes_Å3": {"Cs": 37.7, "Mg": 6.6, "Sn": 18.8, "S": 36.8}}, "ground_state": {"method": "r²SCAN+rVV10", "program": "our DFT code", "energy_above_hull_meV_per_atom": 36, "magnetic_order": "none"}, "run_times": {"this_property": ["Our DFT code, r²SCAN+rVV10 single point with Bader charges (8 atoms, 192 k-points): 43 s on 4 vCPUs (Intel Xeon)."]}}